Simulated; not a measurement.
{"formula": "LiSiBS4", "space_group": "I-4", "property": "refractive index and optical absorption", "method": {"name": "r²SCAN by independent particles, moved to HSE06's gap, without excitons, local fields, phonons or spin–orbit coupling", "program": "dft", "known_error": "In our tests on 54 crystals with direct gaps over 1.2 eV, it missed the refractive index measured below the gap by 3% on average, while Abbe numbers were about a quarter too high, and absorption near the edge was often only half the measured."}, "notes": ["The remaining notes are on the crystal's structure and ground state.", "The gap in r²SCAN is typically 20 to 30% too narrow, by our tests."], "values": {"refractive_index_at_long_wavelengths": 2.25, "electronic_permittivity": 5.05, "refractive_index_at_589_nm": 2.32, "refractive_index_at_589_nm_by_polarisation": {"across c": 2.33, "along c": 2.31}, "birefringence_at_long_wavelengths": 0.026, "birefringence_at_589_nm": 0.025, "abbe_number": 23, "onset_of_direct_absorption_at_1_per_μm_eV": 4.52, "onset_above_band_gap_eV": 0.47, "onset_of_direct_absorption_at_10_per_μm_eV": 5.02, "direct_absorption_at_589_nm_per_μm": 0, "efficiency_of_an_ideal_solar_cell_0.5_μm_thick_by_direct_absorption_percent": 0.0}, "structure": {"cell": {"a": 5.495, "c": 8.503}, "sites": [["Li", "2a", 0, 0, 0], ["Si", "2b", 0, 0, 0.5], ["B", "2c", 0, 0.5, 0.25], ["S", "8g", 0.194, 0.2639, 0.3636]], "relaxed_in": "r²SCAN", "starting_structure": "a calculated one from the Open Quantum Materials Database"}, "ground_state": {"method": "r²SCAN", "program": "dft", "energy_above_hull_meV_per_atom": 18, "magnetic_order": "none"}, "notes_on_the_results": {"notes": ["Every transition is moved up by 0.60 eV, which makes the least direct gap 4.06 eV, as in HSE06. That is also its band gap.", "The transition across r²SCAN's least direct gap, at Γ, is forbidden or nearly so: its Kane energy 2|p|²/m is under 0.01 eV. The first transition at that point whose mean Kane energy is 1 eV or more lies 1.57 eV higher.", "Direct absorption that is under 1 per μm, but can still matter in a thick piece, begins at the least direct gap of 4.06 eV.", "Some polarisation reaches 1 per μm at 4.46 eV, and at 4.62 eV all of them do, a spread of 0.16 eV. By axis, it is first reached at 4.62 eV across c and 4.46 eV along c.", "Up to 11 eV, the mean ε₂, smoothed by 0.1 eV, has peaks of 10 at 7.1 eV, 9.7 at 7.9 eV and 6.8 at 9.0 eV.", "The onsets share the error of HSE06's gap. In our tests on crystals other than halides to which it gave 4 to 6 eV, HSE06 missed 14 measured band gaps by 0.4 eV on average, nearly always too narrow, and 28 edges of absorption by as much, either way."]}, "run_times": {"this_property": ["HSE06 single point with band energies (7 atoms, 4×4×4 k-mesh, bands at 3 k-points): 8 s on 16 vCPUs (Intel Xeon).", "r²SCAN single point with independent-particle optics (7 atoms, 5×5×5 k-mesh, 43 bands, k·p interpolation between the k-points): 22 s on 4 vCPUs (Intel Xeon).", "r²SCAN single point with independent-particle optics (7 atoms, 5×5×5 k-mesh, 1 k-point for the optics, 13 empty bands): 9 s on 4 vCPUs (Intel Xeon).", "Together these used 4.2 vCPU-minutes."]}}